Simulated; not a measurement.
{"formula": "BaCoRhO6", "space_group": "P1", "property": "magnetocrystalline anisotropy and orbital moments", "method": {"name": "r²SCAN with spin–orbit coupling, by second variation with a local stand-in for r²SCAN's exchange–correlation kernel in the spins' response", "program": "dft", "known_error": "Our tests hardly cover such a crystal, and so don't give its error."}, "notes": ["These values belong to the calculated collinear order, which may well not be the real one, and another order would have others.", "Orbital moments are means over a site's atoms, within atomic spheres, in second variation, and positive where parallel to the atom's spin.", "With 4d and 5d ions we have set three insulators against measurements, whose sizes are uncertain by a factor of two or three. For SrRu₂O₆ and NaOsO₃ r²SCAN gave the measured easy axis, but a smaller size, by up to about five times, or fifteen with canting left out. For (NH₄)₂ReF₆, with rubidium standing in for its ammonium, it gave about twice the size that a powder's susceptibility suggests, and the other sign.", "The finest k-mesh has 512 points, with 143 empty bands and a smearing of 0.05 eV.", "An element's sites are numbered as they come in the structure.", "The remaining notes are on the crystal's structure and ground state.", "The crystal's structure is within 0.1 Å of space group P312.", "r²SCAN+U can choose the wrong magnetic order, or give one to a crystal that really has none.", "With a U, an order of the d orbitals can distort a crystal far more than it really does."], "caution": "Some of these results are doubtful; see the notes after them.", "values": {"anisotropy_constant_MJ_per_m3": 2.13, "anisotropy_energy_meV_per_magnetic_atom": 0.84, "easy_axis": "[0.74 −0.75 1]", "hard_axis": "[0.96 1 0.03]", "direction_is_clear_of_the_known_error": null, "orbital_moments_μB": {"spins along [0.74 −0.75 1]": {"Co": 0.028, "Rh": 0.01, "O1": 0.012, "O6": 0.005, "O3": 0.003, "O5": 0.01, "O4": 0.004, "O2": 0.006}, "spins along [1 −0.96 −0.56]": {"Co": 0.029, "Rh": 0.018, "O1": 0.003, "O6": 0.007, "O3": -0.001, "O5": 0.002, "O4": 0.008, "O2": 0.006}}}, "structure": {"cell": {"a": 4.994, "b": 5.038, "c": 5.786, "alpha": 89.84, "beta": 89.55, "gamma": 60.61}, "sites": [["Ba", "1a", 0, 0, 0], ["Co", "1a", 0.3301, 0.3272, 0.5013], ["Rh", "1a", 0.6652, 0.6685, 0.5013], ["O", "1a", 0.0071, 0.6154, 0.3177], ["O", "1a", 0.0115, 0.3771, 0.6843], ["O", "1a", 0.3742, 0.0157, 0.3205], ["O", "1a", 0.3749, 0.6124, 0.6815], ["O", "1a", 0.6132, 0.0041, 0.687], ["O", "1a", 0.6191, 0.3737, 0.323]], "relaxed_in": "r²SCAN+U (U = 2.3 eV on Co)", "starting_structure": "a calculated one from the Alexandria database"}, "ground_state": {"method": "r²SCAN+U", "program": "dft", "energy_above_hull_meV_per_atom": 93, "magnetic_order": "antiferromagnetic"}, "notes_on_the_results": {"notes": ["In the calculated order, spins are opposed in half of the Co–Rh pairs at 2.89 Å and in none at 2.93 Å. The real crystal's pattern can be another.", "These values may be far off, even in sign, since it is an insulator whose Co has 3 of one spin's d orbitals, and 2 of the other's, over 80% full.", "Spin–orbit coupling is added to the collinear state by second variation. In r²SCAN the spin moments within atomic spheres are Co ±0.82, Rh ±0.93, O1 ±0.24, O6 ±0.31, O3 ±0.06, O5 ±0.19, O4 ±0.32, O2 ±0.22 μB. This calculation leaves out the U, so its moments and gap differ from the ground state's. The magnetic atoms are taken to be those of Co and Rh. Without spin–orbit coupling, and on a rough k-mesh, the gap is about 0.3 eV.", "The easiest direction comes out as [0.74 −0.75 1]. Spins along [1 −0.96 −0.56] cost 0.84 meV per magnetic atom more, and along [0.96 1 0.03], the hardest, 1.90. The barrier between the first two is K = 2.13 MJ/m³.", "In meV per magnetic atom, the energy along [1 −0.96 −0.56] less that along [0.74 −0.75 1] is made of +0.85 from spin–orbit coupling in second variation and −0.01 from the dipolar fields of every atom's moment, an anion's too (without a sample's shape). Half the change in each element's spin–orbit energy is Ba +0.00, Co +0.32, Rh +0.51, O +0.02. That splits what two elements cause together equally between them, and would add up to the first part if second order were exact.", "The DFT code's own check of how the spins respond is poor here, so second variation may be far off a self-consistent result.", "The anisotropy is for 0 K, and includes the dipolar energy. We haven't tested the orbital moments against measurements. The anisotropy belongs to the distorted crystal, and can be quite different in space group P312, with which the relaxation began.", "The remaining notes are on the crystal's structure and ground state.", "The crystal's relaxation began in space group P312 with 9 atoms in the primitive cell, and didn't keep that symmetry.", "The crystal has moments on Rh, which has no U, and in our tests on such compounds the gap in r²SCAN+U was typically a third of HSE06's.", "The ground state leaves out spin–orbit coupling, which is strong on Rh, and can change or remove the moments, and with them the order and any gap."]}, "run_times": {"this_property": ["r²SCAN single point with force-theorem magnetic anisotropy, 2 runs (18 atoms, 64 k-points, spin-polarised): 84 s and 7.2 min (512-point k-mesh for the non-self-consistent bands) on 16 vCPUs (AMD EPYC).", "pymatgen, Ewald sums of magnetic dipoles: 1 s on 4 vCPUs (Intel Xeon).", "Together these used 2.3 vCPU-hours."]}}